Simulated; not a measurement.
{"formula": "Co(C6H4O2N)(N3)", "space_group": "P2_12_12_1", "property": "a calculation that gave no result", "of": {"calculation": "magnetocrystalline anisotropy", "settings": {"functional": "r2SCAN", "self-consistent": false}}, "method": {"name": "magnetocrystalline anisotropy, for the crystal as relaxed in r²SCAN+rVV10", "program": "dft"}, "notes": ["The remaining notes are on the crystal's structure and ground state.", "r²SCAN makes azides too stable beside N₂. So an azide can seem stable though the real one would release energy by giving off N₂.", "Without a U, the gap in r²SCAN+rVV10 of a compound with moments on an open d shell can be several times too narrow.", "r²SCAN+rVV10 can choose the wrong magnetic order, or give one to a crystal that really has none."], "caution": "The crystal's structure or ground state is in some doubt; see the notes after the results.", "structure": {"cell": {"a": 5.948, "b": 9.765, "c": 12.542}, "sites": [["Co", "4a", 0.1901, 0.1797, 0.4924], ["C", "4a", 0.0214, 0.5411, 0.4873], ["C", "4a", 0.0599, 0.6431, 0.8144], ["C", "4a", 0.0532, 0.609, 0.698], ["C", "4a", 0.0991, 0.0125, 0.8391], ["C", "4a", 0.178, 0.6384, 0.5179], ["C", "4a", 0.1967, 0.6718, 0.6251], ["O", "4a", 0.0935, 0.0912, 0.6281], ["O", "4a", 0.2123, 0.7217, 0.846], ["N", "4a", 0.1151, 0.6853, 0.0743], ["N", "4a", 0.1125, 0.9773, 0.9421], ["N", "4a", 0.1383, 0.6739, 0.1697], ["N", "4a", 0.1616, 0.6606, 0.2596], ["H", "4a", 0.0031, 0.5105, 0.4047], ["H", "4a", 0.2097, 0.9598, 0.7843], ["H", "4a", 0.18, 0.2548, 0.153], ["H", "4a", 0.2159, 0.3151, 0.9579]], "relaxed_in": "r²SCAN+rVV10", "starting_structure": "a measured one from the Crystallography Open Database"}, "ground_state": {"method": "r²SCAN+rVV10", "program": "dft", "energy_above_hull_meV_per_atom": 276, "magnetic_order": "antiferromagnetic"}, "notes_on_the_results": {"notes": ["The anisotropy is not settled, since the spins' response to spin–orbit coupling comes out unstable. An unstable response may be the method's fault, or the calculated collinear order may be no minimum.", "The remaining notes are on the crystal's structure and ground state.", "Its volume ends 6% smaller than in the measured structure from which it began."]}, "run_times": {"this_calculation": ["r²SCAN single point with force-theorem magnetic anisotropy, stopped by an error, 3 runs (68 atoms, 16 k-points, spin-polarised): 5.4 to 7.9 min each on 16 vCPUs (AMD EPYC), summing to 19 min."]}}